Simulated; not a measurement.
{"material": "amorphous Er₀.₅Si₀.₅O₁.₀₇N₀.₄₆ on GaN", "family": "amorphous insulators on GaN and silicon carbide", "design": {"channel": "GaN", "host": "Si", "guest": "Er", "share": 0.5, "nitrogen": 0.3}, "what": "one periodic stack of amorphous Er₀.₅Si₀.₅O₁.₀₇N₀.₄₆ and GaN(0001), with two interfaces", "formula": "Er23Ga120H18N143O55Si23", "method": "Quenched from the melt with the learned potential PET-MAD, and partly relaxed in r²SCAN (our DFT code) with the channel's inner planes held. The barriers use this stack's line-up, HSE06 edges for the channel, and dielectric-dependent PBE0 edges for the vibrating glass. The channel is two mirrored halves, whose backs are capped with hydrogen and face each other across a gap.", "check_against_measurements": {"summary": "Barriers for holes were compared with 18 photoemission values from three groups, mostly of simple oxides on GaN. A change of insulator within one group's values was 0.63 eV off, against 1.03 eV for predicting no change, but among the metal oxides alone it was hardly better than predicting no change. Barriers for electrons failed the same check (1.6 eV off, no better than no change), and oxynitrides, the interface's own dipole and the other properties are unchecked.", "properties": {"barrier for holes": {"bar": "missed, with an error in a change of 0.63 eV, where 0.5 was allowed and predicting no change gives 1.03", "least_change_taken_as_resolved": "0.65 eV"}}, "failed": {"barrier for electrons": "an error in a change of 1.63 eV, against a bar of 0.50 and 1.60 for predicting no change"}}, "known_limit": "Against 12 measured cases on GaN and SiC, ten of this method's conduction edges were within about 0.8 eV, as often high as low. MgO's was about 3 eV too low, and that of an oxide of Al and Ti 1.5 eV too high. So a change in the barrier for electrons between insulators was no better than predicting none. Where our DFT code holds a lanthanide's 4f shell in the core, it uses pslibrary's PAW files with an added f projector. That projector was set by agreement with VASP, so a repeat in VASP isn't wholly independent.", "caveats": ["The learned potential treated Er as Y. DFT has Er with its 4f shell in the core, so the edges leave out any 4f levels.", "By our own rule, a cell is partly crystallised if its cations' strongest Bragg peak is over half a perfect crystal's. Glassy ones have 0.15 to 0.4 of it, and some lie between.", "The hybrid's gaps of these glasses can miss those of real films by about 2 eV either way. Silica's is 9.9 eV against a measured 8.9 (Afanas'ev and Stesmans, 2000), and MgO's barriers on GaN are 2.3 eV for holes and 0.1 for electrons, against a measured 1.2 and 2.8 (Supardan and colleagues, 2019)."], "against_photoemission": "This very pair wasn't compared. In the check's SiO₂ on GaN, the barrier for holes is within 0.1 eV of the median of 2 series of measurements (whose values span 1.2 eV). Nitrogen moves the valence edge, and this design may miss by another amount.", "quench_ps": 13.8, "partly_crystallised": false, "strongest_bragg_peak_of_the_cations": 0.27, "barriers_ev": {"electrons": 2.614, "holes": -0.267}, "r2scan_gap_at_one_k_point_ev": 0.993, "largest_force_left_ev_angstrom": 0.132, "structure_from_learned_potential": {"lattice_angstrom": [[9.567, 5.524, 0.0], [-9.567, 5.524, 0.0], [0.0, 0.0, 46.377]], "sites_fractional": [["Ga", 0.0062, 0.4997, 0.6059], ["Ga", 0.1666, 0.8307, 0.6108], ["Ga", 0.0005, 0.0098, 0.6064], ["Ga", 0.1714, 0.3334, 0.5963], ["Ga", 0.3376, 0.6739, 0.6036], ["Ga", 0.3326, 0.1771, 0.6111], ["Ga", 0.5022, 0.5027, 0.6059], ["Ga", 0.6721, 0.8342, 0.6058], ["Ga", 0.5032, 0.0046, 0.6019], ["Ga", 0.6664, 0.3347, 0.6041], ["Ga", 0.8376, 0.6648, 0.6052], ["Ga", 0.8304, 0.1669, 0.5985], ["N", 0.1668, 0.6709, 0.5912], ["N", 0.3295, 0.0035, 0.5956], ["N", 0.17, 0.1663, 0.59], ["N", 0.3374, 0.5036, 0.5907], ["N", 0.5067, 0.8371, 0.5903], ["N", 0.4982, 0.3348, 0.5924], ["N", 0.6701, 0.6652, 0.5921], ["N", 0.8332, 0.9995, 0.5901], ["N", 0.6652, 0.1713, 0.5876], ["N", 0.8382, 0.4989, 0.5915], ["N", 0.0029, 0.8385, 0.5943], ["N", 0.0053, 0.3362, 0.5898], ["Ga", 0.1663, 0.6682, 0.5494], ["Ga", 0.3309, 0.0002, 0.5508], ["Ga", 0.1674, 0.1641, 0.5481], ["Ga", 0.3362, 0.5025, 0.5479], ["Ga", 0.5016, 0.8341, 0.5486], ["Ga", 0.4987, 0.3326, 0.5499], ["Ga", 0.6673, 0.6663, 0.5494], ["Ga", 0.8333, 0.9982, 0.5483], ["Ga", 0.6654, 0.1675, 0.547], ["Ga", 0.8338, 0.4996, 0.5492], ["Ga", 0.0012, 0.834, 0.5505], ["Ga", 0.0001, 0.3351, 0.5473], ["N", 0.0, 0.5, 0.5352], ["N", 0.1667, 0.8333, 0.5352], ["N", 0.0, 0.0, 0.5352], ["N", 0.1667, 0.3333, 0.5352], ["N", 0.3333, 0.6667, 0.5352], ["N", 0.3333, 0.1667, 0.5352], ["N", 0.5, 0.5, 0.5352], ["N", 0.6667, 0.8333, 0.5352], ["N", 0.5, 0.0, 0.5352], ["N", 0.6667, 0.3333, 0.5352], ["N", 0.8333, 0.6667, 0.5352], ["N", 0.8333, 0.1667, 0.5352], ["Ga", 0.0, 0.5, 0.493], ["Ga", 0.1667, 0.8333, 0.493], ["Ga", 0.0, 0.0, 0.493], ["Ga", 0.1667, 0.3333, 0.493], ["Ga", 0.3333, 0.6667, 0.493], ["Ga", 0.3333, 0.1667, 0.493], ["Ga", 0.5, 0.5, 0.493], ["Ga", 0.6667, 0.8333, 0.493], ["Ga", 0.5, 0.0, 0.493], ["Ga", 0.6667, 0.3333, 0.493], ["Ga", 0.8333, 0.6667, 0.493], ["Ga", 0.8333, 0.1667, 0.493], ["N", 0.1667, 0.6667, 0.4792], ["N", 0.3333, 1.0, 0.4792], ["N", 0.1667, 0.1667, 0.4792], ["N", 0.3333, 0.5, 0.4792], ["N", 0.5, 0.8333, 0.4792], ["N", 0.5, 0.3333, 0.4792], ["N", 0.6667, 0.6667, 0.4792], ["N", 0.8333, 1.0, 0.4792], ["N", 0.6667, 0.1667, 0.4792], ["N", 0.8333, 0.5, 0.4792], ["N", 0.0, 0.8333, 0.4792], ["N", 1.0, 0.3333, 0.4792], ["Ga", 0.1667, 0.6667, 0.437], ["Ga", 0.3333, 1.0, 0.437], ["Ga", 0.1667, 0.1667, 0.437], ["Ga", 0.3333, 0.5, 0.437], ["Ga", 0.5, 0.8333, 0.437], ["Ga", 0.5, 0.3333, 0.437], ["Ga", 0.6667, 0.6667, 0.437], ["Ga", 0.8333, 1.0, 0.437], ["Ga", 0.6667, 0.1667, 0.437], ["Ga", 0.8333, 0.5, 0.437], ["Ga", 0.0, 0.8333, 0.437], ["Ga", 1.0, 0.3333, 0.437], ["N", 0.0, 0.5, 0.4232], ["N", 0.1667, 0.8333, 0.4232], ["N", 0.0, 0.0, 0.4232], ["N", 0.1667, 0.3333, 0.4232], ["N", 0.3333, 0.6667, 0.4232], ["N", 0.3333, 0.1667, 0.4232], ["N", 0.5, 0.5, 0.4232], ["N", 0.6667, 0.8333, 0.4232], ["N", 0.5, 0.0, 0.4232], ["N", 0.6667, 0.3333, 0.4232], ["N", 0.8333, 0.6667, 0.4232], ["N", 0.8333, 0.1667, 0.4232], ["Ga", 0.0, 0.5, 0.381], ["Ga", 0.1667, 0.8333, 0.381], ["Ga", 0.0, 0.0, 0.381], ["Ga", 0.1667, 0.3333, 0.381], ["Ga", 0.3333, 0.6667, 0.381], ["Ga", 0.3333, 0.1667, 0.381], ["Ga", 0.5, 0.5, 0.381], ["Ga", 0.6667, 0.8333, 0.381], ["Ga", 0.5, 0.0, 0.381], ["Ga", 0.6667, 0.3333, 0.381], ["Ga", 0.8333, 0.6667, 0.381], ["Ga", 0.8333, 0.1667, 0.381], ["N", 0.1667, 0.6667, 0.3672], ["N", 0.3333, 1.0, 0.3672], ["N", 0.1667, 0.1667, 0.3672], ["N", 0.3333, 0.5, 0.3672], ["N", 0.5, 0.8333, 0.3672], ["N", 0.5, 0.3333, 0.3672], ["N", 0.6667, 0.6667, 0.3672], ["N", 0.8333, 1.0, 0.3672], ["N", 0.6667, 0.1667, 0.3672], ["N", 0.8333, 0.5, 0.3672], ["N", 0.0, 0.8333, 0.3672], ["N", 1.0, 0.3333, 0.3672], ["H", 0.3333, 1.0, 0.3452], ["H", 0.1667, 0.1667, 0.3452], ["H", 0.3333, 0.5, 0.3452], ["H", 0.5, 0.8333, 0.3452], ["H", 0.6667, 0.6667, 0.3452], ["H", 0.6667, 0.1667, 0.3452], ["H", 0.8333, 0.5, 0.3452], ["H", 0.0, 0.8333, 0.3452], ["H", 1.0, 0.3333, 0.3452], ["Ga", 0.0007, 0.5021, 0.0043], ["Ga", 0.1689, 0.8375, 0.0003], ["Ga", 0.9956, 0.0024, 0.0022], ["Ga", 0.1693, 0.3329, 0.0011], ["Ga", 0.3359, 0.6691, 0.0008], ["Ga", 0.3301, 0.1615, 0.0003], ["Ga", 0.5018, 0.5024, 0.9969], ["Ga", 0.667, 0.8342, 0.9953], ["Ga", 0.4976, 0.9972, 0.0006], ["Ga", 0.6651, 0.3324, 0.0008], ["Ga", 0.8342, 0.6688, 0.0005], ["Ga", 0.8308, 0.1681, 0.9994], ["N", 0.1679, 0.6681, 0.0147], ["N", 0.3315, 0.0, 0.0152], ["N", 0.1669, 0.1676, 0.015], ["N", 0.3344, 0.5006, 0.0128], ["N", 0.503, 0.8317, 0.0139], ["N", 0.4975, 0.3329, 0.0119], ["N", 0.667, 0.6663, 0.0127], ["N", 0.8293, 0.0032, 0.0136], ["N", 0.666, 0.1663, 0.0139], ["N", 0.8318, 0.5008, 0.0147], ["N", 0.0002, 0.8361, 0.0135], ["N", 0.0006, 0.3327, 0.0129], ["Ga", 0.1681, 0.6679, 0.0567], ["Ga", 0.3333, 0.0001, 0.0565], ["Ga", 0.1671, 0.1666, 0.0566], ["Ga", 0.3345, 0.5006, 0.0556], ["Ga", 0.5016, 0.8333, 0.0556], ["Ga", 0.4994, 0.3338, 0.0553], ["Ga", 0.6663, 0.6672, 0.055], ["Ga", 0.8314, 0.9996, 0.0557], ["Ga", 0.6665, 0.1661, 0.056], ["Ga", 0.8322, 0.5003, 0.0567], ["Ga", 0.0003, 0.8336, 0.0561], ["Ga", 0.9998, 0.332, 0.0563], ["N", 0.0, 0.5, 0.0698], ["N", 0.1667, 0.8333, 0.0698], ["N", 0.0, 0.0, 0.0698], ["N", 0.1667, 0.3333, 0.0698], ["N", 0.3333, 0.6667, 0.0698], ["N", 0.3333, 0.1667, 0.0698], ["N", 0.5, 0.5, 0.0698], ["N", 0.6667, 0.8333, 0.0698], ["N", 0.5, 0.0, 0.0698], ["N", 0.6667, 0.3333, 0.0698], ["N", 0.8333, 0.6667, 0.0698], ["N", 0.8333, 0.1667, 0.0698], ["Ga", 0.0, 0.5, 0.112], ["Ga", 0.1667, 0.8333, 0.112], ["Ga", 0.0, 0.0, 0.112], ["Ga", 0.1667, 0.3333, 0.112], ["Ga", 0.3333, 0.6667, 0.112], ["Ga", 0.3333, 0.1667, 0.112], ["Ga", 0.5, 0.5, 0.112], ["Ga", 0.6667, 0.8333, 0.112], ["Ga", 0.5, 0.0, 0.112], ["Ga", 0.6667, 0.3333, 0.112], ["Ga", 0.8333, 0.6667, 0.112], ["Ga", 0.8333, 0.1667, 0.112], ["N", 0.1667, 0.6667, 0.1258], ["N", 0.3333, 1.0, 0.1258], ["N", 0.1667, 0.1667, 0.1258], ["N", 0.3333, 0.5, 0.1258], ["N", 0.5, 0.8333, 0.1258], ["N", 0.5, 0.3333, 0.1258], ["N", 0.6667, 0.6667, 0.1258], ["N", 0.8333, 1.0, 0.1258], ["N", 0.6667, 0.1667, 0.1258], ["N", 0.8333, 0.5, 0.1258], ["N", 0.0, 0.8333, 0.1258], ["N", 1.0, 0.3333, 0.1258], ["Ga", 0.1667, 0.6667, 0.168], ["Ga", 0.3333, 1.0, 0.168], ["Ga", 0.1667, 0.1667, 0.168], ["Ga", 0.3333, 0.5, 0.168], ["Ga", 0.5, 0.8333, 0.168], ["Ga", 0.5, 0.3333, 0.168], ["Ga", 0.6667, 0.6667, 0.168], ["Ga", 0.8333, 1.0, 0.168], ["Ga", 0.6667, 0.1667, 0.168], ["Ga", 0.8333, 0.5, 0.168], ["Ga", 0.0, 0.8333, 0.168], ["Ga", 1.0, 0.3333, 0.168], ["N", 0.0, 0.5, 0.1818], ["N", 0.1667, 0.8333, 0.1818], ["N", 0.0, 0.0, 0.1818], ["N", 0.1667, 0.3333, 0.1818], ["N", 0.3333, 0.6667, 0.1818], ["N", 0.3333, 0.1667, 0.1818], ["N", 0.5, 0.5, 0.1818], ["N", 0.6667, 0.8333, 0.1818], ["N", 0.5, 0.0, 0.1818], ["N", 0.6667, 0.3333, 0.1818], ["N", 0.8333, 0.6667, 0.1818], ["N", 0.8333, 0.1667, 0.1818], ["Ga", 0.0, 0.5, 0.224], ["Ga", 0.1667, 0.8333, 0.224], ["Ga", 0.0, 0.0, 0.224], ["Ga", 0.1667, 0.3333, 0.224], ["Ga", 0.3333, 0.6667, 0.224], ["Ga", 0.3333, 0.1667, 0.224], ["Ga", 0.5, 0.5, 0.224], ["Ga", 0.6667, 0.8333, 0.224], ["Ga", 0.5, 0.0, 0.224], ["Ga", 0.6667, 0.3333, 0.224], ["Ga", 0.8333, 0.6667, 0.224], ["Ga", 0.8333, 0.1667, 0.224], ["N", 0.1667, 0.6667, 0.2378], ["N", 0.3333, 1.0, 0.2378], ["N", 0.1667, 0.1667, 0.2378], ["N", 0.3333, 0.5, 0.2378], ["N", 0.5, 0.8333, 0.2378], ["N", 0.5, 0.3333, 0.2378], ["N", 0.6667, 0.6667, 0.2378], ["N", 0.8333, 1.0, 0.2378], ["N", 0.6667, 0.1667, 0.2378], ["N", 0.8333, 0.5, 0.2378], ["N", 0.0, 0.8333, 0.2378], ["N", 1.0, 0.3333, 0.2378], ["H", 0.3333, 1.0, 0.2598], ["H", 0.1667, 0.1667, 0.2598], ["H", 0.3333, 0.5, 0.2598], ["H", 0.5, 0.8333, 0.2598], ["H", 0.6667, 0.6667, 0.2598], ["H", 0.6667, 0.1667, 0.2598], ["H", 0.8333, 0.5, 0.2598], ["H", 0.0, 0.8333, 0.2598], ["H", 1.0, 0.3333, 0.2598], ["Er", 0.1262, 0.0299, 0.6787], ["Si", 0.9218, 0.9279, 0.815], ["O", 0.8145, 0.9837, 0.8044], ["N", 0.1368, 0.8527, 0.7104], ["Er", 0.7789, 0.1941, 0.7924], ["Er", 0.735, 0.4957, 0.8361], ["O", 0.5681, 0.9821, 0.8235], ["O", 0.3218, 0.6748, 0.9596], ["N", 0.2719, 0.1332, 0.7215], ["O", 0.4907, 0.501, 0.647], ["Si", 0.1588, 0.1633, 0.9499], ["N", 0.363, 0.5042, 0.807], ["N", 0.8305, 0.3752, 0.9112], ["O", 0.3847, 0.9229, 0.6849], ["O", 0.8187, 0.3204, 0.7496], ["O", 0.9474, 0.056, 0.696], ["Si", 0.2249, 0.8077, 0.6854], ["N", 0.7968, 0.6204, 0.8834], ["O", 0.8399, 0.2125, 0.9558], ["Si", 0.9784, 0.6268, 0.6606], ["O", 0.0103, 0.0703, 0.6434], ["N", 0.5735, 0.163, 0.776], ["O", 0.8252, 0.2035, 0.6367], ["O", 0.3957, 0.3969, 0.6984], ["Er", 0.8415, 0.0172, 0.929], ["Si", 0.2029, 0.5639, 0.6603], ["O", 0.944, 0.5973, 0.6957], ["Si", 0.9232, 0.1172, 0.7265], ["Si", 0.0105, 0.6665, 0.9491], ["Si", 0.4649, 0.8233, 0.8933], ["Er", 0.0247, 0.4846, 0.7385], ["O", 0.5433, 0.7162, 0.6996], ["O", 0.157, 0.3234, 0.847], ["Er", 0.7745, 0.8406, 0.7572], ["O", 0.3062, 0.1346, 0.869], ["Er", 0.6812, 0.6728, 0.9309], ["N", 0.0311, 0.5092, 0.6481], ["Er", 0.6931, 0.6763, 0.6771], ["O", 0.6918, 0.3309, 0.9611], ["N", 0.3484, 0.8553, 0.9125], ["N", 0.983, 0.6625, 0.7539], ["N", 0.1247, 0.7959, 0.6544], ["O", 0.8692, 0.8571, 0.9086], ["Si", 0.4798, 0.8145, 0.8307], ["Si", 0.4117, 0.2963, 0.7255], ["O", 0.5026, 0.5171, 0.9572], ["N", 0.3717, 0.7674, 0.86], ["O", 0.6042, 0.4928, 0.7999], ["O", 0.5572, 0.653, 0.7635], ["Er", 0.1736, 0.1731, 0.7744], ["O", 0.0068, 0.0505, 0.9632], ["O", 0.3747, 0.7543, 0.8019], ["O", 0.8438, 0.6297, 0.6458], ["N", 0.181, 0.9551, 0.7694], ["O", 0.0048, 0.284, 0.7172], ["Er", 0.6825, 0.3971, 0.7669], ["Er", 0.9743, 0.2262, 0.6688], ["O", 0.5594, 0.0311, 0.64], ["Er", 0.5188, 0.8465, 0.6678], ["O", 0.5763, 0.3346, 0.8605], ["O", 0.0519, 0.2843, 0.7885], ["N", 0.1652, 0.804, 0.9591], ["Er", 0.392, 0.5707, 0.7298], ["Er", 0.3271, 0.5054, 0.9305], ["Si", 0.4455, 0.2751, 0.882], ["O", 0.7948, 0.3965, 0.8055], ["O", 0.4101, 0.4, 0.8903], ["Er", 0.3697, 0.5343, 0.8595], ["O", 0.1408, 0.519, 0.8189], ["Si", 0.3546, 0.3729, 0.6632], ["N", 0.9008, 0.802, 0.7916], ["Er", 0.1488, 0.7184, 0.8524], ["Er", 0.3922, 0.9724, 0.7886], ["O", 0.6563, 0.3064, 0.6436], ["Er", 0.2496, 0.9987, 0.9122], ["Si", 0.9052, 0.8001, 0.8792], ["O", 0.7163, 0.1584, 0.6852], ["O", 0.9245, 0.13, 0.8855], ["Si", 0.8803, 0.5345, 0.8947], ["N", 0.8338, 0.7575, 0.7161], ["O", 0.2797, 0.1319, 0.9609], ["O", 0.1987, 0.4877, 0.8937], ["O", 0.0138, 0.6465, 0.9149], ["N", 0.3012, 0.2137, 0.6503], ["N", 0.6987, 0.8432, 0.9563], ["N", 0.3411, 0.6831, 0.643], ["Er", 0.6081, 0.1297, 0.7285], ["O", 0.1438, 0.1339, 0.9157], ["O", 0.8688, 0.6671, 0.9594], ["Si", 0.0439, 0.791, 0.7813], ["O", 0.2145, 0.4144, 0.6641], ["O", 0.7585, 0.0403, 0.7373], ["O", 0.4828, 0.6844, 0.9033], ["O", 0.1198, 0.7681, 0.8101], ["O", 0.6842, 0.8205, 0.6452], ["O", 0.5811, 0.7552, 0.8393], ["Si", 0.2739, 0.5811, 0.7933], ["Si", 0.4817, 0.5075, 0.7839], ["N", 0.2318, 0.5685, 0.7586], ["N", 0.4621, 0.9755, 0.9618], ["Si", 0.2484, 0.9785, 0.7356], ["O", 0.4621, 0.195, 0.9105], ["O", 0.5648, 0.3107, 0.7221], ["N", 0.6278, 0.9707, 0.8955], ["O", 0.9869, 0.0599, 0.7506], ["O", 0.9095, 0.2601, 0.8352], ["O", 0.0839, 0.065, 0.8163], ["Si", 0.3316, 0.8248, 0.9486], ["Er", 0.1006, 0.1094, 0.864], ["O", 0.9516, 0.522, 0.8641], ["Si", 0.9621, 0.7215, 0.7212], ["Si", 0.8381, 0.359, 0.9471], ["Er", 0.7495, 0.9928, 0.8541], ["O", 0.3876, 0.9624, 0.7405], ["O", 0.0797, 0.8592, 0.8784], ["Si", 0.0677, 0.3425, 0.8206], ["Si", 0.6813, 0.1808, 0.6527], ["Er", 0.5848, 0.1076, 0.9254], ["N", 0.8883, 0.8897, 0.8511], ["Er", 0.9903, 0.3464, 0.8806], ["N", 0.4006, 0.378, 0.7565], ["O", 0.9781, 0.5035, 0.9617], ["O", 0.2091, 0.6429, 0.6923], ["O", 0.1853, 0.3183, 0.9596]]}, "structure_after_r2scan": {"lattice_angstrom": [[9.567, 5.524, 0.0], [-9.567, 5.524, 0.0], [0.0, 0.0, 46.377]], "sites_fractional": [["Ga", 0.0054, 0.4988, 0.6062], ["Ga", 0.1649, 0.8291, 0.6111], ["Ga", 0.0002, 0.0088, 0.6068], ["Ga", 0.1711, 0.3316, 0.5977], ["Ga", 0.3369, 0.6724, 0.6041], ["Ga", 0.3322, 0.1766, 0.6117], ["Ga", 0.5018, 0.5017, 0.6065], ["Ga", 0.6713, 0.8337, 0.6067], ["Ga", 0.5032, 0.0028, 0.6025], ["Ga", 0.666, 0.3326, 0.6048], ["Ga", 0.836, 0.6636, 0.6057], ["Ga", 0.8305, 0.166, 0.5996], ["N", 0.1663, 0.6698, 0.5913], ["N", 0.3298, 0.0024, 0.5958], ["N", 0.1699, 0.1652, 0.5901], ["N", 0.3371, 0.5019, 0.5909], ["N", 0.5059, 0.8356, 0.5905], ["N", 0.4988, 0.3343, 0.5927], ["N", 0.6694, 0.6648, 0.5924], ["N", 0.8325, 0.9987, 0.5905], ["N", 0.6656, 0.17, 0.588], ["N", 0.8373, 0.4979, 0.5918], ["N", 0.0017, 0.837, 0.5943], ["N", 0.005, 0.3352, 0.5902], ["Ga", 0.1663, 0.6682, 0.5497], ["Ga", 0.3309, 0.0002, 0.5512], ["Ga", 0.1674, 0.1643, 0.5485], ["Ga", 0.3358, 0.502, 0.5484], ["Ga", 0.5017, 0.8339, 0.5489], ["Ga", 0.4988, 0.3326, 0.5503], ["Ga", 0.6672, 0.6663, 0.5498], ["Ga", 0.833, 0.9982, 0.5488], ["Ga", 0.6655, 0.1673, 0.5474], ["Ga", 0.8337, 0.4995, 0.5495], ["Ga", 0.0011, 0.8339, 0.5508], ["Ga", 0.0004, 0.335, 0.5478], ["N", 0.0, 0.5, 0.5352], ["N", 0.1667, 0.8333, 0.5352], ["N", 0.0, 0.0, 0.5352], ["N", 0.1667, 0.3333, 0.5352], ["N", 0.3333, 0.6667, 0.5352], ["N", 0.3333, 0.1667, 0.5352], ["N", 0.5, 0.5, 0.5352], ["N", 0.6667, 0.8333, 0.5352], ["N", 0.5, 0.0, 0.5352], ["N", 0.6667, 0.3333, 0.5352], ["N", 0.8333, 0.6667, 0.5352], ["N", 0.8333, 0.1667, 0.5352], ["Ga", 0.0, 0.5, 0.493], ["Ga", 0.1667, 0.8333, 0.493], ["Ga", 0.0, 0.0, 0.493], ["Ga", 0.1667, 0.3333, 0.493], ["Ga", 0.3333, 0.6667, 0.493], ["Ga", 0.3333, 0.1667, 0.493], ["Ga", 0.5, 0.5, 0.493], ["Ga", 0.6667, 0.8333, 0.493], ["Ga", 0.5, 0.0, 0.493], ["Ga", 0.6667, 0.3333, 0.493], ["Ga", 0.8333, 0.6667, 0.493], ["Ga", 0.8333, 0.1667, 0.493], ["N", 0.1667, 0.6667, 0.4792], ["N", 0.3333, 1.0, 0.4792], ["N", 0.1667, 0.1667, 0.4792], ["N", 0.3333, 0.5, 0.4792], ["N", 0.5, 0.8333, 0.4792], ["N", 0.5, 0.3333, 0.4792], ["N", 0.6667, 0.6667, 0.4792], ["N", 0.8333, 1.0, 0.4792], ["N", 0.6667, 0.1667, 0.4792], ["N", 0.8333, 0.5, 0.4792], ["N", 0.0, 0.8333, 0.4792], ["N", 1.0, 0.3333, 0.4792], ["Ga", 0.1667, 0.6667, 0.437], ["Ga", 0.3333, 1.0, 0.437], ["Ga", 0.1667, 0.1667, 0.437], ["Ga", 0.3333, 0.5, 0.437], ["Ga", 0.5, 0.8333, 0.437], ["Ga", 0.5, 0.3333, 0.437], ["Ga", 0.6667, 0.6667, 0.437], ["Ga", 0.8333, 1.0, 0.437], ["Ga", 0.6667, 0.1667, 0.437], ["Ga", 0.8333, 0.5, 0.437], ["Ga", 0.0, 0.8333, 0.437], ["Ga", 1.0, 0.3333, 0.437], ["N", 0.0, 0.5, 0.4232], ["N", 0.1667, 0.8333, 0.4232], ["N", 0.0, 0.0, 0.4232], ["N", 0.1667, 0.3333, 0.4232], ["N", 0.3333, 0.6667, 0.4232], ["N", 0.3333, 0.1667, 0.4232], ["N", 0.5, 0.5, 0.4232], ["N", 0.6667, 0.8333, 0.4232], ["N", 0.5, 0.0, 0.4232], ["N", 0.6667, 0.3333, 0.4232], ["N", 0.8333, 0.6667, 0.4232], ["N", 0.8333, 0.1667, 0.4232], ["Ga", 0.0, 0.5, 0.381], ["Ga", 0.1667, 0.8333, 0.381], ["Ga", 0.0, 0.0, 0.381], ["Ga", 0.1667, 0.3333, 0.381], ["Ga", 0.3333, 0.6667, 0.381], ["Ga", 0.3333, 0.1667, 0.381], ["Ga", 0.5, 0.5, 0.381], ["Ga", 0.6667, 0.8333, 0.381], ["Ga", 0.5, 0.0, 0.381], ["Ga", 0.6667, 0.3333, 0.381], ["Ga", 0.8333, 0.6667, 0.381], ["Ga", 0.8333, 0.1667, 0.381], ["N", 0.1667, 0.6667, 0.3672], ["N", 0.3333, 1.0, 0.3672], ["N", 0.1667, 0.1667, 0.3672], ["N", 0.3333, 0.5, 0.3672], ["N", 0.5, 0.8333, 0.3672], ["N", 0.5, 0.3333, 0.3672], ["N", 0.6667, 0.6667, 0.3672], ["N", 0.8333, 1.0, 0.3672], ["N", 0.6667, 0.1667, 0.3672], ["N", 0.8333, 0.5, 0.3672], ["N", 0.0, 0.8333, 0.3672], ["N", 1.0, 0.3333, 0.3672], ["H", 0.3333, 1.0, 0.3452], ["H", 0.1667, 0.1667, 0.3452], ["H", 0.3333, 0.5, 0.3452], ["H", 0.5, 0.8333, 0.3452], ["H", 0.6667, 0.6667, 0.3452], ["H", 0.6667, 0.1667, 0.3452], ["H", 0.8333, 0.5, 0.3452], ["H", 0.0, 0.8333, 0.3452], ["H", 1.0, 0.3333, 0.3452], ["Ga", 0.9992, 0.5003, 0.0036], ["Ga", 0.167, 0.8358, 0.9999], ["Ga", 0.9939, 0.0013, 0.0016], ["Ga", 0.1682, 0.331, 0.0004], ["Ga", 0.3343, 0.6676, 0.0002], ["Ga", 0.3281, 0.1596, 0.9999], ["Ga", 0.501, 0.5014, 0.9964], ["Ga", 0.6659, 0.8325, 0.9947], ["Ga", 0.4964, 0.9952, 0.0004], ["Ga", 0.6639, 0.3305, 0.0003], ["Ga", 0.8325, 0.6672, 0.9999], ["Ga", 0.8297, 0.1662, 0.9986], ["N", 0.1663, 0.6663, 0.0145], ["N", 0.3298, 0.9984, 0.015], ["N", 0.1653, 0.1663, 0.0149], ["N", 0.3333, 0.4992, 0.0125], ["N", 0.5013, 0.8294, 0.0139], ["N", 0.4963, 0.3313, 0.0117], ["N", 0.666, 0.6647, 0.0126], ["N", 0.8283, 0.0021, 0.0135], ["N", 0.6654, 0.1649, 0.0137], ["N", 0.8308, 0.4992, 0.0145], ["N", 0.9988, 0.8351, 0.0133], ["N", 0.9997, 0.3315, 0.0126], ["Ga", 0.1679, 0.6676, 0.0564], ["Ga", 0.333, 0.9999, 0.0563], ["Ga", 0.1668, 0.1665, 0.0563], ["Ga", 0.3343, 0.5005, 0.0553], ["Ga", 0.5014, 0.8329, 0.0554], ["Ga", 0.4991, 0.3336, 0.0549], ["Ga", 0.6662, 0.667, 0.0547], ["Ga", 0.8311, 0.9996, 0.0554], ["Ga", 0.6665, 0.1659, 0.0557], ["Ga", 0.8321, 0.5003, 0.0564], ["Ga", 0.0, 0.8335, 0.0558], ["Ga", 0.9997, 0.3318, 0.0559], ["N", 0.0, 0.5, 0.0698], ["N", 0.1667, 0.8333, 0.0698], ["N", 0.0, 0.0, 0.0698], ["N", 0.1667, 0.3333, 0.0698], ["N", 0.3333, 0.6667, 0.0698], ["N", 0.3333, 0.1667, 0.0698], ["N", 0.5, 0.5, 0.0698], ["N", 0.6667, 0.8333, 0.0698], ["N", 0.5, 0.0, 0.0698], ["N", 0.6667, 0.3333, 0.0698], ["N", 0.8333, 0.6667, 0.0698], ["N", 0.8333, 0.1667, 0.0698], ["Ga", 0.0, 0.5, 0.112], ["Ga", 0.1667, 0.8333, 0.112], ["Ga", 0.0, 0.0, 0.112], ["Ga", 0.1667, 0.3333, 0.112], ["Ga", 0.3333, 0.6667, 0.112], ["Ga", 0.3333, 0.1667, 0.112], ["Ga", 0.5, 0.5, 0.112], ["Ga", 0.6667, 0.8333, 0.112], ["Ga", 0.5, 0.0, 0.112], ["Ga", 0.6667, 0.3333, 0.112], ["Ga", 0.8333, 0.6667, 0.112], ["Ga", 0.8333, 0.1667, 0.112], ["N", 0.1667, 0.6667, 0.1258], ["N", 0.3333, 1.0, 0.1258], ["N", 0.1667, 0.1667, 0.1258], ["N", 0.3333, 0.5, 0.1258], ["N", 0.5, 0.8333, 0.1258], ["N", 0.5, 0.3333, 0.1258], ["N", 0.6667, 0.6667, 0.1258], ["N", 0.8333, 1.0, 0.1258], ["N", 0.6667, 0.1667, 0.1258], ["N", 0.8333, 0.5, 0.1258], ["N", 0.0, 0.8333, 0.1258], ["N", 1.0, 0.3333, 0.1258], ["Ga", 0.1667, 0.6667, 0.168], ["Ga", 0.3333, 1.0, 0.168], ["Ga", 0.1667, 0.1667, 0.168], ["Ga", 0.3333, 0.5, 0.168], ["Ga", 0.5, 0.8333, 0.168], ["Ga", 0.5, 0.3333, 0.168], ["Ga", 0.6667, 0.6667, 0.168], ["Ga", 0.8333, 1.0, 0.168], ["Ga", 0.6667, 0.1667, 0.168], ["Ga", 0.8333, 0.5, 0.168], ["Ga", 0.0, 0.8333, 0.168], ["Ga", 1.0, 0.3333, 0.168], ["N", 0.0, 0.5, 0.1818], ["N", 0.1667, 0.8333, 0.1818], ["N", 0.0, 0.0, 0.1818], ["N", 0.1667, 0.3333, 0.1818], ["N", 0.3333, 0.6667, 0.1818], ["N", 0.3333, 0.1667, 0.1818], ["N", 0.5, 0.5, 0.1818], ["N", 0.6667, 0.8333, 0.1818], ["N", 0.5, 0.0, 0.1818], ["N", 0.6667, 0.3333, 0.1818], ["N", 0.8333, 0.6667, 0.1818], ["N", 0.8333, 0.1667, 0.1818], ["Ga", 0.0, 0.5, 0.224], ["Ga", 0.1667, 0.8333, 0.224], ["Ga", 0.0, 0.0, 0.224], ["Ga", 0.1667, 0.3333, 0.224], ["Ga", 0.3333, 0.6667, 0.224], ["Ga", 0.3333, 0.1667, 0.224], ["Ga", 0.5, 0.5, 0.224], ["Ga", 0.6667, 0.8333, 0.224], ["Ga", 0.5, 0.0, 0.224], ["Ga", 0.6667, 0.3333, 0.224], ["Ga", 0.8333, 0.6667, 0.224], ["Ga", 0.8333, 0.1667, 0.224], ["N", 0.1667, 0.6667, 0.2378], ["N", 0.3333, 1.0, 0.2378], ["N", 0.1667, 0.1667, 0.2378], ["N", 0.3333, 0.5, 0.2378], ["N", 0.5, 0.8333, 0.2378], ["N", 0.5, 0.3333, 0.2378], ["N", 0.6667, 0.6667, 0.2378], ["N", 0.8333, 1.0, 0.2378], ["N", 0.6667, 0.1667, 0.2378], ["N", 0.8333, 0.5, 0.2378], ["N", 0.0, 0.8333, 0.2378], ["N", 1.0, 0.3333, 0.2378], ["H", 0.3333, 1.0, 0.2598], ["H", 0.1667, 0.1667, 0.2598], ["H", 0.3333, 0.5, 0.2598], ["H", 0.5, 0.8333, 0.2598], ["H", 0.6667, 0.6667, 0.2598], ["H", 0.6667, 0.1667, 0.2598], ["H", 0.8333, 0.5, 0.2598], ["H", 0.0, 0.8333, 0.2598], ["H", 1.0, 0.3333, 0.2598], ["Er", 0.1246, 0.0275, 0.6795], ["Si", 0.9167, 0.9267, 0.8143], ["O", 0.8089, 0.9829, 0.8045], ["N", 0.1366, 0.8535, 0.7101], ["Er", 0.7802, 0.1912, 0.7934], ["Er", 0.7252, 0.4859, 0.8363], ["O", 0.5621, 0.9771, 0.8254], ["O", 0.3181, 0.6699, 0.9592], ["N", 0.2717, 0.1316, 0.7207], ["O", 0.4914, 0.4999, 0.6474], ["Si", 0.1554, 0.158, 0.9491], ["N", 0.3645, 0.5027, 0.8076], ["N", 0.827, 0.3701, 0.9105], ["O", 0.3826, 0.9203, 0.6839], ["O", 0.821, 0.3183, 0.7516], ["O", 0.9554, 0.0599, 0.6962], ["Si", 0.2228, 0.8071, 0.6852], ["N", 0.793, 0.6139, 0.8821], ["O", 0.837, 0.2074, 0.9555], ["Si", 0.9753, 0.6259, 0.6607], ["O", 0.0104, 0.0696, 0.6436], ["N", 0.5755, 0.1533, 0.7767], ["O", 0.8278, 0.2016, 0.638], ["O", 0.3968, 0.3962, 0.6989], ["Er", 0.8381, 0.0107, 0.9278], ["Si", 0.2009, 0.5633, 0.6606], ["O", 0.9424, 0.5966, 0.6956], ["Si", 0.9224, 0.1179, 0.7264], ["Si", 0.0049, 0.662, 0.9488], ["Si", 0.4594, 0.8165, 0.8932], ["Er", 0.0235, 0.4837, 0.7393], ["O", 0.5406, 0.7124, 0.6999], ["O", 0.1553, 0.3195, 0.8475], ["Er", 0.7737, 0.8386, 0.7559], ["O", 0.2962, 0.13, 0.8692], ["Er", 0.6729, 0.6723, 0.9298], ["N", 0.0299, 0.5092, 0.6481], ["Er", 0.6906, 0.6775, 0.6777], ["O", 0.6877, 0.3251, 0.9608], ["N", 0.346, 0.8539, 0.9124], ["N", 0.9865, 0.6639, 0.7534], ["N", 0.1212, 0.7949, 0.6541], ["O", 0.8636, 0.8508, 0.9077], ["Si", 0.4738, 0.8094, 0.8317], ["Si", 0.4108, 0.2932, 0.7259], ["O", 0.5022, 0.5168, 0.9568], ["N", 0.362, 0.7561, 0.8604], ["O", 0.6035, 0.4873, 0.7999], ["O", 0.5575, 0.6492, 0.7635], ["Er", 0.17, 0.1689, 0.7749], ["O", 0.0022, 0.0495, 0.9628], ["O", 0.3722, 0.7509, 0.8022], ["O", 0.8398, 0.6286, 0.6461], ["N", 0.1845, 0.9567, 0.7694], ["O", 0.9981, 0.2837, 0.7163], ["Er", 0.6745, 0.3804, 0.7688], ["Er", 0.9795, 0.2258, 0.6689], ["O", 0.5634, 0.0247, 0.6402], ["Er", 0.5149, 0.8422, 0.6688], ["O", 0.5652, 0.3271, 0.8597], ["O", 0.052, 0.2813, 0.7888], ["N", 0.1603, 0.7985, 0.959], ["Er", 0.3944, 0.5664, 0.7308], ["Er", 0.3239, 0.5012, 0.9303], ["Si", 0.4377, 0.269, 0.8819], ["O", 0.787, 0.386, 0.8071], ["O", 0.4058, 0.3953, 0.8909], ["Er", 0.3618, 0.5274, 0.8603], ["O", 0.1412, 0.516, 0.8191], ["Si", 0.3552, 0.3721, 0.6638], ["N", 0.901, 0.8068, 0.7898], ["Er", 0.1419, 0.7076, 0.8503], ["Er", 0.3918, 0.9644, 0.7874], ["O", 0.6545, 0.2995, 0.6439], ["Er", 0.2432, 0.9915, 0.9093], ["Si", 0.9004, 0.7938, 0.8781], ["O", 0.7115, 0.153, 0.6861], ["O", 0.9196, 0.1247, 0.8852], ["Si", 0.8781, 0.5303, 0.894], ["N", 0.8334, 0.758, 0.7157], ["O", 0.2751, 0.1269, 0.961], ["O", 0.1927, 0.4756, 0.8943], ["O", 0.0083, 0.6423, 0.9147], ["N", 0.2998, 0.2125, 0.6507], ["N", 0.6979, 0.8402, 0.956], ["N", 0.3409, 0.6815, 0.6435], ["Er", 0.6107, 0.1276, 0.7296], ["O", 0.1382, 0.1239, 0.9152], ["O", 0.8639, 0.6632, 0.9593], ["Si", 0.0436, 0.7924, 0.7806], ["O", 0.2133, 0.4124, 0.664], ["O", 0.7568, 0.0349, 0.7363], ["O", 0.4759, 0.6767, 0.9037], ["O", 0.1165, 0.766, 0.8095], ["O", 0.6803, 0.8181, 0.646], ["O", 0.5776, 0.7534, 0.8411], ["Si", 0.2746, 0.5772, 0.7934], ["Si", 0.4811, 0.5034, 0.7842], ["N", 0.2324, 0.5635, 0.7586], ["N", 0.4598, 0.9698, 0.9618], ["Si", 0.25, 0.9789, 0.7354], ["O", 0.456, 0.1839, 0.9095], ["O", 0.5629, 0.304, 0.7238], ["N", 0.6239, 0.9617, 0.8958], ["O", 0.9867, 0.0634, 0.7509], ["O", 0.9099, 0.2578, 0.8354], ["O", 0.0788, 0.065, 0.8162], ["Si", 0.3268, 0.821, 0.9483], ["Er", 0.0924, 0.1045, 0.8633], ["O", 0.9523, 0.517, 0.864], ["Si", 0.961, 0.7207, 0.7211], ["Si", 0.8324, 0.3521, 0.9463], ["Er", 0.7426, 0.9846, 0.854], ["O", 0.3898, 0.9626, 0.7399], ["O", 0.0747, 0.8507, 0.8771], ["Si", 0.0675, 0.3392, 0.8208], ["Si", 0.6814, 0.1754, 0.6536], ["Er", 0.5758, 0.0956, 0.9249], ["N", 0.8841, 0.8865, 0.8505], ["Er", 0.9863, 0.34, 0.8802], ["N", 0.3973, 0.3738, 0.7569], ["O", 0.972, 0.4981, 0.9613], ["O", 0.2061, 0.6423, 0.6922], ["O", 0.1854, 0.315, 0.9591]]}, "definitions": "The barrier for holes is the channel's valence edge less the insulator's, and that for electrons is the insulator's conduction edge less the channel's. By our own rule, the glass's valence edge passes over one filled level for every 20 anions, which in oxides usually puts it 0.2 to 0.7 eV under the highest, and with nitrogen can put it further. Its conduction edge passes over up to as many empty levels that are spread over fewer than ten atoms.", "run_times": ["r²SCAN and HSE06 on the channel's crystal in our DFT code (4 atoms): 11 s on 16 vCPUs (Intel Xeon).", "melt, quench and vibrations of the glass with PET-MAD, 6 runs (111 atoms): 988 to 1,583 s each on 4 vCPUs (AMD EPYC, Intel Xeon).", "r²SCAN relaxation of the glass in our DFT code, 6 runs (111 atoms): 301 to 772 s each on 16 vCPUs (Intel Xeon).", "levels of the glass in our DFT code, once with HSE06 and twice with dielectric-dependent PBE0, 6 runs (111 atoms): 330 to 475 s each on 16 vCPUs (Intel Xeon).", "melt and quench of the insulator on the channel with PET-MAD, 10 runs (292 atoms): 829 to 1,209 s each on 16 vCPUs (AMD EPYC, Intel Xeon).", "r²SCAN relaxation of the stack in our DFT code, 10 runs (382 atoms): 463 to 908 s each on 16 vCPUs (Intel Xeon)."]}